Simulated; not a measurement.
{"formula": "AgIrCl2F4", "space_group": "C2/m", "property": "phonon spectrum", "method": {"name": "harmonic phonons by finite displacements in r²SCAN", "program": "The DFT code for the forces and phonopy 4.13 for the dynamical matrices, with our own scripts for the force constants, their interpolation and the sums", "known_error": "In our tests on crystals that r²SCAN makes magnetic metals, the highest optical frequency at Γ, without any longitudinal shift, was typically 4% from the measured one and at worst 19% (12 crystals), but it gave a stable ferromagnet (hcp Co) a large imaginary mode in two programs. Those tests had phonopy's usual interpolation, and not this one, which hasn't been tested against measurement. It's least sure for the softest sound waves, which it can make too stiff or too soft, and so for the displacements, above all in layers, chains or molecules."}, "notes": ["The force constants are from frozen waves at 6 distinct wavevectors, on a superlattice that is at least 10 Å across. The softest waves were calculated again with more k-points.", "The electrons are smeared by 0.15 eV, which weakens any anomaly that comes from the Fermi surface.", "The sums over the modes are given whether or not the crystal survives to each temperature, and leave out anharmonicity, thermal expansion, the electrons' part and the spins' part.", "The k-points can move a metal's low modes far: in our tests a denser mesh raised one by half in one metal, and made a large imaginary one real in another.", "The spectrum is that of this magnetic state, and weak moments that the real metal lacks could hide an instability.", "An instability that the Fermi surface causes between the calculated wavevectors could be missed, as could a weak one to a uniform strain.", "The Debye temperature is that of a Debye spectrum with the same mean frequency, and can lie far from the usual one, which rests on the sound waves.", "Wavevectors q are in the reciprocal axes of the conventional cell.", "The values leave out spin–orbit coupling.", "The remaining notes are on the crystal's structure and ground state.", "Without a U, r²SCAN can turn an insulating oxide or halide with moments into a metal.", "The magnetic orders were compared without spin–orbit coupling, which is strong on Ir, and can change which is lowest.", "r²SCAN can give a metal moments that are too large, or that the real one lacks, and can choose the wrong order."], "caution": "Some of these results are doubtful; see the notes after them.", "structure": {"cell": {"a": 9.154, "b": 6.703, "c": 5.058, "beta": 118.6}, "sites": [["Ag", "2a", 0, 0, 0], ["Ir", "2d", 0, 0.5, 0.5], ["Cl", "4i", 0.2519, 0, 0.5087], ["F", "8j", 0.0809, 0.2966, 0.7997]], "relaxed_in": "r²SCAN", "starting_structure": "a calculated one, made by putting other elements into a structure from the Materials Project or the Crystallography Open Database and relaxing it with the learned potential PET-OMat"}, "values": {"has_imaginary_modes": false, "highest_frequency_cm-1": 603, "optical_frequencies_at_gamma_cm-1": [57, 67, 76, 105, 128, 144, 147, 210, 218, 222, 230, 232, 242, 258, 291, 334, 334, 508, 575, 590, 592], "frequencies_at_zone_boundary_cm-1": {"q = (0, 0, 1/2)": [29, 41, 49, 51, 67, 76, 86, 129, 138, 165, 195, 221, 222, 227, 229, 234, 260, 297, 327, 340, 497, 582, 589, 598], "q = (1/2, 1/2, 1/2)": [32, 41, 53, 72, 76, 84, 106, 106, 127, 159, 208, 209, 214, 226, 231, 246, 256, 294, 331, 339, 517, 577, 583, 600], "q = (1/2, 1/2, 0)": [36, 39, 52, 53, 70, 76, 77, 108, 160, 171, 196, 207, 220, 228, 229, 240, 259, 289, 336, 339, 513, 573, 592, 596], "q = (1, 0, 0)": [37, 46, 52, 56, 63, 72, 98, 113, 119, 184, 198, 203, 224, 228, 230, 243, 262, 286, 329, 346, 504, 579, 594, 603], "q = (1, 0, 1/2)": [48, 51, 61, 66, 67, 69, 71, 104, 160, 181, 187, 216, 219, 227, 235, 243, 250, 284, 336, 345, 545, 574, 579, 585]}, "dispersion_cm-1": {"(ζ, 0, 0)": {"ζ = 0": [0, 0, 0, 57, 67, 76, 105, 128, 144, 147, 210, 218, 222, 230, 232, 242, 258, 291, 334, 334, 508, 575, 590, 592], "ζ = 1/4*": [14, 16, 32, 58, 65, 77, 87, 122, 153, 161, 204, 216, 222, 229, 231, 241, 258, 289, 333, 337, 507, 575, 592, 593], "ζ = 1/2*": [28, 30, 51, 60, 66, 69, 78, 111, 164, 169, 196, 212, 222, 228, 231, 240, 260, 287, 332, 341, 505, 577, 593, 597], "ζ = 3/4*": [39, 40, 45, 58, 63, 75, 91, 101, 145, 177, 202, 204, 224, 227, 230, 241, 261, 286, 330, 344, 504, 578, 593, 601], "ζ = 1": [37, 46, 52, 56, 63, 72, 98, 113, 119, 184, 198, 203, 224, 228, 230, 243, 262, 286, 329, 346, 504, 579, 594, 603]}, "(0, ζ, 0)": {"ζ = 0": [0, 0, 0, 57, 67, 76, 105, 128, 144, 147, 210, 218, 222, 230, 232, 242, 258, 291, 334, 334, 508, 575, 590, 592], "ζ = 1/4*": [10, 20, 35, 54, 69, 76, 105, 123, 142, 150, 208, 215, 223, 229, 231, 241, 258, 291, 333, 335, 512, 574, 588, 594], "ζ = 1/2*": [21, 36, 53, 62, 69, 71, 105, 110, 137, 161, 205, 208, 225, 228, 231, 241, 259, 290, 331, 340, 513, 578, 585, 598], "ζ = 3/4*": [32, 47, 53, 55, 64, 86, 88, 111, 127, 177, 201, 203, 225, 227, 230, 242, 261, 287, 330, 344, 508, 581, 588, 602], "ζ = 1": [37, 46, 52, 56, 63, 72, 98, 113, 119, 184, 198, 203, 224, 228, 230, 243, 262, 286, 329, 346, 504, 579, 594, 603]}, "(0, 0, ζ)": {"ζ = 0": [0, 0, 0, 57, 67, 76, 105, 128, 144, 147, 210, 218, 222, 230, 232, 242, 258, 291, 334, 334, 508, 575, 590, 592], "ζ = 1/8*": [8, 17, 24, 58, 66, 77, 97, 129, 146, 151, 210, 218, 218, 229, 232, 242, 257, 292, 332, 336, 507, 576, 589, 593], "ζ = 1/4*": [16, 32, 43, 58, 63, 79, 84, 129, 143, 160, 207, 214, 218, 229, 232, 240, 257, 294, 330, 338, 504, 578, 588, 595], "ζ = 3/8*": [25, 40, 48, 54, 65, 77, 84, 129, 140, 164, 199, 218, 219, 229, 229, 237, 259, 296, 328, 339, 499, 581, 588, 597], "ζ = 1/2": [29, 41, 49, 51, 67, 76, 86, 129, 138, 165, 195, 221, 222, 227, 229, 234, 260, 297, 327, 340, 497, 582, 589, 598]}}, "density_of_states": {"bin_width_cm-1": 40, "percent_of_modes": [5, 19, 9, 6, 5, 20, 7, 4, 8, 0, 0, 0, 3, 1, 12, 0]}, "mean_frequency_cm-1": 236, "mean_frequency_by_element_cm-1": {"Ag": 80, "Ir": 175, "Cl": 209, "F": 304}, "debye_temperature_of_the_mean_frequency_K": 453, "widest_gap_cm-1": 151, "branch_groups": [{"branches": 17, "range_cm-1": [0, 262], "kinetic_energy_percent": {"F": 44, "Cl": 25, "Ag": 18, "Ir": 13}}, {"branches": 1, "range_cm-1": [284, 297], "kinetic_energy_percent": {"F": 75, "Cl": 17}}, {"branches": 2, "range_cm-1": [327, 346], "kinetic_energy_percent": {"Cl": 81, "Ir": 16}}, {"branches": 1, "range_cm-1": [497, 545], "kinetic_energy_percent": {"F": 100}}, {"branches": 3, "range_cm-1": [573, 603], "kinetic_energy_percent": {"F": 89, "Ir": 11}}], "zero_point_energy_meV_per_atom": 43.9, "vibrational_free_energy_meV_per_atom": {"50 K": 43, "100 K": 38, "200 K": 20, "298 K": -8, "600 K": -134, "1000 K": -358}, "vibrational_entropy_J_per_K_mol_atoms": {"50 K": 5.1, "100 K": 12.0, "200 K": 23.2, "298 K": 31.4, "600 K": 47.5, "1000 K": 59.9}, "isochoric_heat_capacity_J_per_K_mol_atoms": {"50 K": 7.1, "100 K": 13.0, "200 K": 19.1, "298 K": 21.7, "600 K": 24.0, "1000 K": 24.6}, "isochoric_specific_heat_at_298_K_J_per_g_K": 0.388, "mean_on_site_force_constant_N_per_m": {"Ag": 57, "Ir": 701, "Cl": 111, "F": 143}, "rms_displacement_along_one_axis_at_298_K_Å": {"Ag": 0.155, "Ir": 0.118, "Cl": 0.144, "F": 0.169}, "rms_displacement_along_one_axis_at_0_K_Å": {"Ag": 0.051, "Ir": 0.035, "Cl": 0.058, "F": 0.072}, "rms_displacement_by_axis_at_298_K_Å": {"Ag": {"a": 0.16, "b": 0.151, "c": 0.165}, "Ir": {"a": 0.111, "b": 0.121, "c": 0.124}, "Cl": {"a": 0.117, "b": 0.156, "c": 0.15}, "F": {"a": 0.153, "b": 0.177, "c": 0.178}}}, "ground_state": {"method": "r²SCAN", "program": "dft", "energy_above_hull_meV_per_atom": 0, "magnetic_order": "ferromagnetic", "kind_of_order_is_decided_in_this_method": false}, "notes_on_the_results": {"notes": ["For the interpolation, each force constant is shared among its pair's periodic images, with weights that fall as the seventh power of their distance, and the shares are then adjusted to meet Born and Huang's conditions of rotational invariance and zero stress. That leaves the modes at the superlattice's own wavevectors as they were calculated.", "The zone's boundary is listed only where a wave doubles the cell. The softest mode there has 53% of its kinetic energy on Ir, 23% on F and 23% on Cl, and moves the atoms mostly along b.", "It's calculated as a metal, without LO–TO splitting, so if the real crystal has a gap, the top of each band of modes may be too low.", "The forces are those of its calculated ferromagnetic order at 0 K.", "The dispersion's lines are in the reciprocal axes of the conventional cell, and run from Γ up to the wave that doubles the primitive cell. A point with * is interpolated, which is least sure for the lowest branches, and can make a real mode imaginary, or an imaginary one real.", "The remaining notes are on the crystal's structure and ground state.", "The crystal's relaxation began in space group P-1 with 8 atoms in the primitive cell, and ended within 0.03 Å of the higher symmetry of space group C2/m.", "The magnetic order is undecided, since the lowest states are too close to rank with confidence."]}, "run_times": {"this_property": ["r²SCAN single point, 104 runs (spin-polarised): from 32 s (8 atoms, 768 k-points) to 5.0 min (16 atoms, 768 k-points) on 16 vCPUs, summing to 3.6 h.", "phonopy, phonon spectrum and thermal properties from given force constants (8 atoms): 2 s on 4 vCPUs (AMD EPYC).", "phonopy, phonon spectrum and thermal properties from given force constants (8 atoms): 2 s on 1 vCPU (Intel Xeon).", "phonopy, phonon density of states from given force constants (8 atoms): 1 s on 1 vCPU (Intel Xeon).", "phonopy, phonon dispersion from given force constants (8 atoms): 1 s on 1 vCPU (Intel Xeon).", "Together these used 57 vCPU-hours."]}}